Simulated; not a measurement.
{"formula": "Bi4MgO8", "space_group": "P1", "property": "Raman spectrum", "method": {"name": "harmonic modes at Γ, from force constants, Born charges and Raman tensors by perturbation theory in r²SCAN, with Placzek's formula for a powder's areas at 532 nm and 300 K, off resonance", "program": "The DFT code, with our own scripts for the modes, their symmetries and their areas", "known_error": "In our tests on 40 insulators, half of 110 measured Raman lines were met within 1.4%, and nine in ten within 7%; the line of largest area was the one that is measured strongest in 8 of 10 crystals (whose spectra we took from memory), and no efficiency was set against a measured one."}, "notes": ["Strongest means of largest area. Widths aren't calculated, and a narrow line may stand taller.", "Only a few kinds of bond are examined in naming a mode's motion, so it may also stretch others.", "The vibrations are calculated without spin–orbit coupling, which can shift them with such heavy atoms.", "Stability away from Γ wasn't calculated.", "The remaining notes are on the crystal's structure and ground state.", "The gap in r²SCAN is typically 20 to 30% too narrow, by our tests."], "caution": "Some of these results are doubtful; see the notes after them.", "values": {"lines_allowed_by_symmetry": 36, "strongest_line_cm-1": 608, "strongest_line_percent_of_area": 16, "strongest_line_efficiency_1e-9_per_cm_per_sr": 3300, "total_efficiency_1e-9_per_cm_per_sr": 21000, "lines": [{"frequency_cm-1": 59, "symmetry": "A", "area_percent_of_strongest": 26, "kinetic_energy_and_motion": "Bi 90%"}, {"frequency_cm-1": 71, "symmetry": "A", "area_percent_of_strongest": 11, "kinetic_energy_and_motion": "Bi 93%"}, {"frequency_cm-1": 79, "symmetry": "A", "area_percent_of_strongest": 47, "kinetic_energy_and_motion": "Bi 86%"}, {"frequency_cm-1": 89, "symmetry": "A", "area_percent_of_strongest": 36, "kinetic_energy_and_motion": "Bi 78%, O 19%"}, {"frequency_cm-1": 101, "symmetry": "A", "area_percent_of_strongest": 30, "kinetic_energy_and_motion": "Bi 89%"}, {"frequency_cm-1": 108, "symmetry": "A", "area_percent_of_strongest": 8, "kinetic_energy_and_motion": "Bi 77%, O 18%"}, {"frequency_cm-1": 121, "symmetry": "A", "area_percent_of_strongest": 19, "kinetic_energy_and_motion": "Bi 76%, O 20%"}, {"frequency_cm-1": 127, "symmetry": "A", "area_percent_of_strongest": 25, "kinetic_energy_and_motion": "O 71%, Bi 26%"}, {"frequency_cm-1": 134, "symmetry": "A", "area_percent_of_strongest": 21, "kinetic_energy_and_motion": "O 56%, Bi 43%"}, {"frequency_cm-1": 152, "symmetry": "A", "area_percent_of_strongest": 9, "kinetic_energy_and_motion": "Bi 75%, O 23%"}, {"frequency_cm-1": 167, "symmetry": "A", "area_percent_of_strongest": 28, "kinetic_energy_and_motion": "Bi 50%, O 49%"}, {"frequency_cm-1": 185, "symmetry": "A", "area_percent_of_strongest": 5, "kinetic_energy_and_motion": "O 81%"}, {"frequency_cm-1": 201, "symmetry": "A", "area_percent_of_strongest": 7, "kinetic_energy_and_motion": "O 65%, Mg 19%, Bi 16%"}, {"frequency_cm-1": 210, "symmetry": "A", "area_percent_of_strongest": 3, "kinetic_energy_and_motion": "O 82%"}, {"frequency_cm-1": 216, "symmetry": "A", "area_percent_of_strongest": 9, "kinetic_energy_and_motion": "O 78%, Bi 18%"}, {"frequency_cm-1": 231, "symmetry": "A", "area_percent_of_strongest": 5, "kinetic_energy_and_motion": "O 64%, Bi 19%, Mg 17%"}, {"frequency_cm-1": 253, "symmetry": "A", "area_percent_of_strongest": 2, "kinetic_energy_and_motion": "O 52%, Mg 24%, Bi 24%"}, {"frequency_cm-1": 269, "symmetry": "A", "area_percent_of_strongest": 4, "kinetic_energy_and_motion": "O 90%"}, {"frequency_cm-1": 300, "symmetry": "A", "area_percent_of_strongest": 2, "kinetic_energy_and_motion": "O 84%"}, {"frequency_cm-1": 315, "symmetry": "A", "area_percent_of_strongest": 4, "kinetic_energy_and_motion": "O 70%, Mg 26%"}, {"frequency_cm-1": 319, "symmetry": "A", "area_percent_of_strongest": 7, "kinetic_energy_and_motion": "O 80%; stretches Bi–O"}, {"frequency_cm-1": 327, "symmetry": "A", "area_percent_of_strongest": 19, "kinetic_energy_and_motion": "O 68%, Mg 25%"}, {"frequency_cm-1": 333, "symmetry": "A", "area_percent_of_strongest": 11, "kinetic_energy_and_motion": "O 90%; stretches Bi–O"}, {"frequency_cm-1": 365, "symmetry": "A", "area_percent_of_strongest": 7, "kinetic_energy_and_motion": "O 87%"}, {"frequency_cm-1": 386, "symmetry": "A", "area_percent_of_strongest": 5, "kinetic_energy_and_motion": "O 77%, Mg 16%; stretches Bi–O"}, {"frequency_cm-1": 406, "symmetry": "A", "area_percent_of_strongest": 2, "kinetic_energy_and_motion": "O 87%; stretches Bi–O"}, {"frequency_cm-1": 415, "symmetry": "A", "area_percent_of_strongest": 5, "kinetic_energy_and_motion": "O 92%; stretches Bi–O"}, {"frequency_cm-1": 436, "symmetry": "A", "area_percent_of_strongest": 13, "kinetic_energy_and_motion": "O 85%; stretches Bi–O"}, {"frequency_cm-1": 453, "symmetry": "A", "area_percent_of_strongest": 5, "kinetic_energy_and_motion": "O 93%; stretches Bi–O"}, {"frequency_cm-1": 480, "symmetry": "A", "area_percent_of_strongest": 15, "kinetic_energy_and_motion": "O 95%; stretches Bi–O"}, {"frequency_cm-1": 517, "symmetry": "A", "area_percent_of_strongest": 7, "kinetic_energy_and_motion": "O 86%; stretches Bi–O and Mg–O"}, {"frequency_cm-1": 524, "symmetry": "A", "area_percent_of_strongest": 29, "kinetic_energy_and_motion": "O 88%; stretches Bi–O"}, {"frequency_cm-1": 533, "symmetry": "A", "area_percent_of_strongest": 49, "kinetic_energy_and_motion": "O 91%; stretches Bi–O and Mg–O"}, {"frequency_cm-1": 561, "symmetry": "A", "area_percent_of_strongest": 21, "kinetic_energy_and_motion": "O 93%; stretches Bi–O"}, {"frequency_cm-1": 577, "symmetry": "A", "area_percent_of_strongest": 36, "kinetic_energy_and_motion": "O 97%; stretches Bi–O"}, {"frequency_cm-1": 608, "symmetry": "A", "area_percent_of_strongest": 100, "kinetic_energy_and_motion": "O 95%; stretches Bi–O"}], "optical_modes_by_where_symmetry_allows_them": {"Raman and infrared": "36A"}, "mean_electronic_permittivity": 5.92}, "structure": {"cell": {"a": 5.727, "b": 6.18, "c": 6.468, "alpha": 107.2, "beta": 89.02, "gamma": 111.44}, "sites": [["Bi", "1a", 0, 0, 0], ["Bi", "1a", 0.2276, 0.4653, 0.6686], ["Bi", "1a", 0.4481, 0.9224, 0.2748], ["Bi", "1a", 0.7854, 0.5751, 0.418], ["Mg", "1a", 0.6563, 0.3473, 0.9085], ["O", "1a", 0.2316, 0.7715, 0.9631], ["O", "1a", 0.1725, 0.678, 0.4337], ["O", "1a", 0.2148, 0.144, 0.3088], ["O", "1a", 0.2825, 0.2472, 0.8786], ["O", "1a", 0.7888, 0.8629, 0.7025], ["O", "1a", 0.7382, 0.7039, 0.0953], ["O", "1a", 0.8313, 0.3641, 0.6438], ["O", "1a", 0.7713, 0.2083, 0.1083]], "relaxed_in": "r²SCAN", "starting_structure": "a calculated one from the Materials Project"}, "ground_state": {"method": "r²SCAN", "program": "dft", "energy_above_hull_meV_per_atom": 101, "magnetic_order": "none"}, "notes_on_the_results": {"notes": ["In the vibration at 608 cm⁻¹, with the largest move of an atom taken as 0.1 Å, the first-order changes of length include −0.06 to +0.06 Å for Mg–O (1.98 to 2.06 Å long, and changing most at 1.98), −0.09 to +0.10 Å for Bi–O (2.06 to 2.37 Å long, and changing most at 2.06) and −0.02 to +0.02 Å for Mg–Bi (3.16 to 3.72 Å long, and changing most at 3.72).", "For the three strongest lines, the sites with at least 15% of the kinetic energy are: O5 (37%) and O2 (18%) in the A line at 608 cm⁻¹; O7 (59%) and O1 (18%) in the A line at 533 cm⁻¹; Bi4 (30%), Bi3 (21%), Bi1 (19%) and Bi2 (15%) in the A line at 79 cm⁻¹. An element's sites are numbered in the structure's order.", "With a least direct gap of only 1.54 eV in r²SCAN, the Raman strengths are rough, and in our test a gap of 1.2 eV gave ZnO the wrong strongest line. They grow fast as a gap narrows, so any error in the gap shows in them, and a laser of 2.33 eV that is near the real gap, or above it, gives other strengths, by resonance.", "Polar modes are given at their transverse frequencies, with only the Raman area that is scattered within about 15 cm⁻¹ of those. Their longitudinal and oblique waves scatter at other frequencies, up to 646 cm⁻¹, and are left out of the lines, the total and the shares.", "The remaining notes are on the crystal's structure and ground state.", "The crystal's relaxation moved far from the starting structure.", "Another structure of this formula, one from the Materials Project in space group P-1, lies 12 meV per atom below the crystal."]}, "run_times": {"this_property": ["r²SCAN DFPT Γ-point phonons, permittivity and Born charges with their ground state (13 atoms, 80 k-points, further k-points of its own for the field's response): 4.3 min on 16 vCPUs (Intel Xeon).", "r²SCAN DFPT Raman tensors and χ⁽²⁾ with their ground state (13 atoms, 4×4×4 k-mesh, 252-point k-mesh for the density and further k-points of its own for the field's response): 16 min on 16 vCPUs (Intel Xeon).", "Together these used 5.3 vCPU-hours."]}}